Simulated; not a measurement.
{"formula": "CdP2", "space_group": "I4_122", "property": "large polarons", "method": {"name": "r²SCAN, by Fröhlich's model and Feynman's solution of it, from the band masses, the Born charges and the vibrations at Γ", "program": "dft", "known_error": "In our tests on six simple semiconductors and halides, the electrons' coupling lay within 20% of the value that follows from measurements in five (listed by Devreese, arXiv:cond-mat/0004497) and was half of it in CuCl (whose measured phonon we took from memory), and holes, edges of d or f bands and compounds of Pb, Bi or Po weren't tested."}, "notes": ["Masses are in electron masses, at the polar phonons' energy from each band edge, and α is the Fröhlich coupling. The model leaves out short-range forces, which can trap a carrier whatever its α.", "Here k is in the reciprocal vectors of the cell that is given."], "caution": "Some of these results are doubtful; see the notes after them.", "structure": {"cell": {"a": 7.75, "c": 4.481}, "sites": [["Cd", "4a", 0, 0, 0], ["P", "8f", 0.4234, 0.25, 0.125]], "relaxed_in": "r²SCAN", "starting_structure": "a calculated one from the Alexandria database"}, "values": {"electron_frohlich_coupling": 0.469, "electron_polaron_binding_meV": 9.7, "electron_polaron_mass_m_e": 0.35, "hole_frohlich_coupling": 0.525, "hole_polaron_binding_meV": 11, "hole_polaron_mass_m_e": 0.58, "mean_longitudinal_polar_phonon_meV": 21}, "ground_state": {"method": "r²SCAN", "program": "dft", "energy_above_hull_meV_per_atom": 20, "magnetic_order": "none"}, "notes_on_the_results": {"notes": ["ε∞ is 9.92 and ε₀ is 13.5, and 1/ε∞ − 1/ε₀, as a mean over directions, is 0.0267. The longitudinal polar modes that screen most lie between 8 and 36 meV. One mean stands for them only roughly.", "Electrons, at Γ: the conductivity mass is 0.31, and α uses ⟨√m⟩² = 0.42. Summed over the polar modes, α is 0.47, and with a mean phonon of 20 meV the length √(ħ/2mω) is 21.2 Å. The polaron is bound by 9.7 meV, and its mass is 0.35. With the band's anisotropy, the coupling is taken to add to the polaron's mass as α = 0.60 would in a round band. By direction and band, the masses run from about 0.13 to 0.96 or more, so one mass stands for them only roughly.", "Holes, at a point near k = (0, 0, 0.28): the conductivity mass is 0.53, and α uses ⟨√m⟩² = 0.55. Summed over the polar modes, α is 0.52, and with a mean phonon of 21 meV the length √(ħ/2mω) is 18.3 Å. The polaron is bound by 11.0 meV, and its mass is 0.58. Another valley at the zone-boundary point k = (1, 0, 0), 0.07 eV further from the gap, is left out.", "With so narrow a calculated gap, ε∞ and a light band's mass can be far off, and the polarons' values with them.", "The remaining notes are on the crystal's structure and ground state.", "The crystal lies 20 meV per atom above another structure of this formula, one from the Materials Project in space group P4_12_12.", "At its size, the gap in r²SCAN is typically 20 to 40% too narrow, by our tests, and can be under half the real one."]}, "run_times": {"this_property": ["r²SCAN DFPT Γ-point phonons, permittivity and Born charges with their ground state (6 atoms, 108 k-points, 9×9×9 k-mesh for the density and further k-points of its own for the field's response): 92 s on 4 vCPUs (AMD EPYC).", "r²SCAN single point with band energies, 5 runs (6 atoms, 81 k-points): from 6 s (bands at 3 k-points) to 11 s (bands at 50 k-points) on 4 vCPUs (AMD EPYC), summing to 42 s.", "Together these used 8.9 vCPU-minutes."]}}